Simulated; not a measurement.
{"formula": "Nd5As2O10Cl", "space_group": "C2/m", "property": "large polarons", "method": {"name": "r²SCAN, by Fröhlich's model and Feynman's solution of it, from the band masses, the Born charges and the vibrations at Γ", "program": "our DFT code", "known_error": "In our tests on six simple semiconductors and halides, the electrons' coupling lay within 20% of the value that follows from measurements in five (listed by Devreese, arXiv:cond-mat/0004497) and was half of it in CuCl (whose measured phonon we took from memory), and holes, edges of d or f bands and compounds of Pb, Bi or Po weren't tested; none of those tests used our PAW files with 4f in the core."}, "notes": ["Spin–orbit coupling is left out. Where an edge is made of the levels of As, other than s levels, it can change that carrier's mass severalfold, and the other values change with the mass.", "With 4f held in the core, the band edges are those of the other electrons, and the real crystal may have a 4f level between them.", "Masses are in electron masses, at the polar phonons' energy from each band edge, and α is the Fröhlich coupling. The model leaves out short-range forces, which can trap a carrier whatever its α.", "Here k is in the reciprocal vectors of the cell that is given.", "The remaining notes are on the crystal's structure and ground state.", "Nd is calculated as trivalent, with its 4f electrons held in the core, so their moment and levels are left out. Its PAW file is pslibrary's, regenerated with an added f projector that was set by agreement with VASP.", "The gap in r²SCAN is usually too narrow, but the 4f levels that are left out, above all Pr's and Tb's, can really lie inside a wide gap, and make the real one narrower still."], "structure": {"cell": {"a": 12.483, "b": 5.695, "c": 9.069, "beta": 116.65}, "sites": [["Nd", "2a", 0, 0, 0], ["Nd", "4i", 0.2525, 0, 0.8703], ["Nd", "4i", 0.5015, 0, 0.2936], ["As", "4i", 0.2159, 0, 0.3911], ["O", "4i", 0.3587, 0, 0.3962], ["O", "8j", 0.1199, 0.2536, 0.9153], ["O", "8j", 0.1424, 0.2333, 0.2474], ["Cl", "2c", 0, 0, 0.5]], "relaxed_in": "r²SCAN", "starting_structure": "a calculated one from the Materials Project"}, "values": {"electron_frohlich_coupling": 3.52, "electron_polaron_binding_meV": 149, "electron_polaron_mass_m_e": 1.8, "hole_frohlich_coupling": 7.8, "hole_polaron_binding_meV": null, "hole_polaron_mass_m_e": null, "mean_longitudinal_polar_phonon_meV": 40}, "ground_state": {"method": "r²SCAN", "program": "our DFT code", "energy_above_hull_meV_per_atom": 0, "magnetic_order_without_4f_moments": "none"}, "notes_on_the_results": {"notes": ["ε∞ is 4.09 and ε₀ is 21.8, and 1/ε∞ − 1/ε₀, as a mean over directions, is 0.197. The longitudinal polar modes that screen most lie between 8 and 90 meV. One mean stands for them only roughly.", "Electrons, at Γ: the conductivity mass is 0.80, and α uses ⟨√m⟩² = 0.78. Summed over the polar modes, α is 3.52, and with a mean phonon of 40 meV the length √(ħ/2mω) is 11.0 Å. The polaron is bound by 149 meV, and its mass is 1.8.", "Holes, at the zone-boundary point k = (0.5, 0.5, 0): the conductivity mass is 3.9, and α uses ⟨√m⟩² = 3.9. Summed over the polar modes, α is 7.80, and with a mean phonon of 40 meV the length √(ħ/2mω) is 4.9 Å. The polaron is bound by 378 meV, and its mass is 150. With the band's anisotropy, the coupling adds to the polaron's mass, to first order, as α = 9.54 would in a round band. By direction and band, the masses run from about 1.7 to 13 or more, so one mass stands for them only roughly. The polaron's binding and mass count as no value, since so strongly coupled a carrier may well trap itself and hop, which a large polaron's model doesn't describe.", "Each band within 0.12 eV of an edge is calculated out to 0.4 Å⁻¹ from it, and interpolated smoothly between the calculated directions. The conductivity mass is from the carriers' mean squared speed in those bands, by Boltzmann's weights. Their kT is set to two fifths of the phonons' energy, so that a parabolic band's current would be carried at that energy.", "For the coupling and the range of masses, a band is taken as a parabola in each direction, which understates α and the polaron's mass where it flattens further out. Where it doesn't reach the phonons' energy, the parabola is fitted where it comes nearest to that, and is rough. In the coupling, a split-off band counts by its Boltzmann factor at 300 K, or is left out if it's over 0.04 eV away and flat in some direction. A polaron's mass is the conductivity mass times the factor that Feynman's whole solution gives for the ellipsoid that best fits its band."]}, "run_times": {"this_property": ["Our DFT code, r²SCAN DFPT Γ-point phonons, permittivity and Born charges with their ground state (18 atoms, 36 k-points, 96-point k-mesh for the field's response in a reduced basis): 12 min on 16 vCPUs (AMD EPYC).", "Our DFT code, r²SCAN single point with band energies, 2 runs (18 atoms, 36 k-points): 14 s (bands at 189 k-points) and 15 s (bands at 105 k-points) on 16 vCPUs (AMD EPYC).", "Together these used 3.3 vCPU-hours."]}}